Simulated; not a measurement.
{"property": "hyperfine couplings of a paramagnetic defect, as ESR and ENDOR would see them", "host": "monoclinic HfO₂", "formula": "HfO2", "defect": "Ag on a site of Hf", "symbol": "Ag_Hf", "charge": 0, "spin_S": "1/2", "method": "Every coupling is calculated by DFT, and not measured, in the plane-wave PAW program VASP 6.6.1 (a patched build), with the tensors as in Szász, Hornos, Marsman and Gali (Phys. Rev. B 88, 075202). Each is under its method's name: the screened hybrid HSE06; DD-PBE0, an unscreened hybrid with a share of 1/ε∞ = 0.22 of exact exchange (with ε∞ from r²SCAN in our DFT code); the meta-GGA r²SCAN; or the GGA PBEsol. With less exact exchange a trapped carrier tends to spread further. The cell has 144 sites, on r²SCAN's lattice from our DFT code, with the Γ point alone, a cutoff of 400 eV and the PAW files Ag_sv_GW, Hf_sv and O. The starting structure and the spin came from an earlier search over sites, shapes and spins, in r²SCAN and HSE06 in our DFT code. HSE06 relaxed it at that spin, aiming at forces under 0.05 eV/Å. Each method was then made self-consistent at that one structure and spin, from HSE06's orbitals. The contact term includes VASP's perturbative term for the core's polarisation at Ag and O, which VASP finds with a GGA's potential in every method. It leaves out the frozen core's polarisation at Hf. No quadrupole coupling is given for Hf, as the field gradient there depends too much on the PAW file or on spin–orbit coupling. The calculation is scalar-relativistic, with no spin–orbit coupling, and so has no g shift and no orbital term. It has no vibrations either. Nuclear spins, moments and abundances are from EasySpin's table, after Stone (IAEA INDC(NDS)-0658 and 0650).", "lab_check": "For nuclei other than transition-metal guests' own, the method passed its check against 73 measured couplings of 45 centres: HSE06's median error in a coupling's size was 7%, with 65 within 30%. DD-PBE0's was 7%, r²SCAN's 10% and PBEsol's 19%. HSE06's median error in 16 measured quadrupole couplings' sizes was 8%, and 58 of 71 centres had the point group of their source's model. Signs weren't checked, and many of the measured values were read from abstracts or from others' tables. Another 8 measured centres have no finished calculation.", "known_error": "In tests in HSE06 on a few centres, the largest coupling of the atom with the most spin changed by up to 7% in a cell twice as large (5 centres, in SiC, AlN, Si₃N₄ and HfO₂), by up to 3% with a higher cutoff and finer grids (9 centres), and by under 1% when relaxed further (10). In the first two of those tests, weaker couplings changed by up to 11% and 6%. All of those were at the Γ point. For five more centres in smaller cells of InGaZnO₄, In₂O₃ and ZnO, three of them at a mean-value point, the higher cutoff and finer grids changed none by over 4%. In narrower gaps the spin reaches further, and the errors are larger: for Se⁺ in Si, in PBEsol, 512 sites on a mesh changed the nearest Si's coupling by about 20%, and a weaker one by over a factor of two. Each PAW file was tested on a few small radicals or free ions, against all-electron X2C in PySCF in the same functional, with the coupling's operator by our own code. Each isotope below has VASP's error in a for the worst test with s-like spin, and for the worst with pure p or d spin, whose a comes from polarisation alone, where there was such a test. Those errors are percentages of the all-electron HSE06 value, and a positive one lies on the side away from zero. With p or d spin, much of r²SCAN's and PBEsol's difference from HSE06 in a is this error in the core's treatment, so b and the atoms' spins compare the functionals more fairly. The field gradients weren't tested in that way. Quadrupole couplings of B, Zn, Ga, Ge and In may be somewhat off. Searching 47 defects again, with three times the random moves, found a state that was over 0.1 eV lower at 5 of their 154 stable charges (3%), all in oxides.", "definitions": "Couplings are for H = S·A·I, with the state's whole spin S, and include the sign of the isotope's magnetic moment. The isotropic part a is the contact term. The axial part b is half of the dipolar principal value of largest size, so an axial tensor has a + 2b along its axis and a − b across it. At g = 2, 28.0 MHz splits a line by 1 mT. Vzz is the electric field gradient's principal value of largest size, and η is |Vxx − Vyy|/|Vzz|. In the methods other than HSE06, b and Vzz are from the principal values whose axes lie nearest to HSE06's. An atom's spin is the net spin, in electrons, of all the space that is nearer to it than to any other atom, so a vacancy's is shared among its neighbours. The parts by angular momentum are those within its PAW sphere, which misses much of a diffuse orbital and can take in some of a neighbour's. Places are in Å from the defect's middle. They and the axes are in the Cartesian frame of the primitive cell below. A small v is a vacancy.", "structure_in_HSE06": {"in_words": "One Ag lies 0.72 Å from a 7-fold site of Hf, with 4 O at 1.94 to 2.01 Å.", "atoms_as_element_x_y_z_spin": ["Ag 0.00 0.00 0.00 0.00", "O -0.84 1.74 -0.06 0.01", "O -1.48 -0.93 -0.92 0.02", "O 0.98 -1.53 0.79 0.00", "O 1.38 1.06 1.01 0.00", "O 1.51 -1.63 -1.92 0.00", "O 1.96 1.30 -1.76 0.02", "O -0.39 0.65 -2.90 0.78"]}, "spin_on_all_atoms_by_element": {"HSE06": {"Ag": 0.0, "Hf": -0.03, "O": 1.03}, "DD-PBE0": {"Ag": 0.0, "Hf": -0.03, "O": 1.02}, "r²SCAN": {"Ag": 0.01, "Hf": -0.03, "O": 1.02}, "PBEsol": {"Ag": 0.01, "Hf": -0.02, "O": 1.01}}, "isotopes": {"¹⁰⁷Ag": {"I": "1/2", "γ/2π_MHz/T": -1.731, "natural_abundance_percent": 51.839, "tests_on_radicals": {"with pure d spin": {"all_electron_a_in_HSE06_MHz": 108, "VASP's_error_percent": {"HSE06": 2}}, "with s-like spin": {"all_electron_a_in_HSE06_MHz": -1759, "VASP's_error_percent": {"HSE06": 1, "r²SCAN": 1, "PBEsol": 0}}, "VASP's_error_in_b_in_HSE06_percent": 1}}, "¹⁷O": {"I": "5/2", "γ/2π_MHz/T": -5.774, "Q_barn": -0.0256, "natural_abundance_percent": 0.038, "tests_on_radicals": {"with s-like spin": {"all_electron_a_in_HSE06_MHz": -275, "VASP's_error_percent": {"HSE06": 3, "r²SCAN": 15, "PBEsol": 6}}, "with pure p spin": {"all_electron_a_in_HSE06_MHz": -58.8, "VASP's_error_percent": {"HSE06": 5, "r²SCAN": 69, "PBEsol": 19}}, "VASP's_error_in_b_in_HSE06_percent": 2}}, "¹⁷⁷Hf": {"I": "7/2", "γ/2π_MHz/T": 1.728, "Q_barn": 3.37, "natural_abundance_percent": 18.6, "tests_on_radicals": {"with pure d spin": "none", "with s-like spin": {"all_electron_a_in_HSE06_MHz": 511, "VASP's_error_percent": {"HSE06": 10, "r²SCAN": 10, "PBEsol": 12}}, "VASP's_error_in_b_in_HSE06_percent": -7}}}, "about_the_shells": "No symmetry was imposed on the runs. The approximate point group has those of the crystal's operations that keep the nearby atoms within 0.07 Å (0.2 Å in a flexible network, if its bonds match), and the main spins and their couplings within 15%, in HSE06 or on a mesh if one was run. Spins and tensors are averaged over it, since the supercell and its k-point often have less symmetry than the defect. Where they split like nuclei by more than that, the group found is too low. A shell is the nuclei of one element that lie about as far from the defect's middle and whose principal values match within about 5% of the largest, by symmetry or by chance. Its values are their mean, and its place, neighbours and axis are those of one of them. Only the defect's own atoms, those with the most spin and the most strongly coupled are given, and none that lies nearly as close to the defect's image in the next cell. The values are for one frozen structure, whose spin can be gathered on fewer atoms than ESR finds. A real centre that hops or tunnels between like distortions shows their average, and one on another of the host's sites may differ.", "approximate_point_group": "C1", "shells": [{"nucleus": "¹⁰⁷Ag", "count": 1, "role": "the defect's own", "place_Å": "0.00 0.00 0.00", "from_the_nearest_atom_with_the_most_spin_Å": 3.0, "neighbours": "4 O at 1.94 to 2.01 Å", "spin_on_each_atom": {"HSE06": 0.004, "DD-PBE0": 0.004, "r²SCAN": 0.006, "PBEsol": 0.009}, "spin_in_its_sphere_in_HSE06": {"d": 0.004}, "isotropic_a_MHz": {"HSE06": 2.48, "DD-PBE0": 2.23, "r²SCAN": 1.01, "PBEsol": -1.44}, "core's_part_of_a_in_HSE06_MHz": 0.21, "axial_b_MHz": {"HSE06": -0.48, "DD-PBE0": -0.48, "r²SCAN": -0.52, "PBEsol": -0.6}, "principal_values_in_HSE06_MHz": [3.14, 2.76, 1.52], "axis_of_b_in_HSE06": "-0.23 -0.09 0.97"}, {"nucleus": "¹⁷O", "count": 1, "role": "the one with the most spin in HSE06", "place_Å": "-0.39 0.65 -2.90", "neighbours": "2 Hf at 2.07 to 2.10 Å and 1 O at 2.36 Å", "spin_on_each_atom": {"HSE06": 0.779, "DD-PBE0": 0.765, "r²SCAN": 0.719, "PBEsol": 0.616}, "spin_in_its_sphere_in_HSE06": {"s": 0.011, "p": 0.637}, "isotropic_a_MHz": {"HSE06": -45.3, "DD-PBE0": -42.5, "r²SCAN": -88.2, "PBEsol": -24.9}, "core's_part_of_a_in_HSE06_MHz": 102, "axial_b_MHz": {"HSE06": -118, "DD-PBE0": -117, "r²SCAN": -111, "PBEsol": -92.4}, "principal_values_in_HSE06_MHz": [-282, 74.1, 72.0], "axis_of_b_in_HSE06": "0.20 -0.20 0.96", "quadrupole_coupling_eQVzz/h_MHz": {"HSE06": -13.2, "DD-PBE0": -13.0, "r²SCAN": -12.0, "PBEsol": -9.75}, "η_in_HSE06": 0.29}, {"nucleus": "¹⁷O", "count": 1, "place_Å": "-0.06 1.51 -5.08", "from_the_nearest_atom_with_the_most_spin_Å": 2.36, "neighbours": "3 Hf at 2.06 to 2.16 Å and 1 O at 2.36 Å", "spin_on_each_atom": {"HSE06": 0.178, "DD-PBE0": 0.185, "r²SCAN": 0.202, "PBEsol": 0.235}, "spin_in_its_sphere_in_HSE06": {"s": 0.006, "p": 0.156}, "isotropic_a_MHz": {"HSE06": -35.1, "DD-PBE0": -33.5, "r²SCAN": -43.4, "PBEsol": -24.8}, "core's_part_of_a_in_HSE06_MHz": 25.5, "axial_b_MHz": {"HSE06": -30.2, "DD-PBE0": -31.2, "r²SCAN": -33.5, "PBEsol": -36.8}, "principal_values_in_HSE06_MHz": [-95.5, -5.3, -4.58], "axis_of_b_in_HSE06": "-0.29 -0.49 0.83", "quadrupole_coupling_eQVzz/h_MHz": {"HSE06": -2.33, "DD-PBE0": -2.49, "r²SCAN": -2.81, "PBEsol": -3.34}, "η_in_HSE06": 0.46}, {"nucleus": "¹⁷⁷Hf", "count": 1, "place_Å": "0.83 2.28 -3.27", "from_the_nearest_atom_with_the_most_spin_Å": 2.07, "neighbours": "7 O at 2.07 to 2.16 Å", "spin_on_each_atom": {"HSE06": -0.017, "DD-PBE0": -0.016, "r²SCAN": -0.017, "PBEsol": -0.014}, "spin_in_its_sphere_in_HSE06": {"s": -0.001, "p": -0.001, "d": -0.017}, "isotropic_a_MHz": {"HSE06": -23.8, "DD-PBE0": -23.2, "r²SCAN": -23.6, "PBEsol": -19.8}, "axial_b_MHz": {"HSE06": 0.65, "DD-PBE0": 0.64, "r²SCAN": 0.67, "PBEsol": 0.5}, "principal_values_in_HSE06_MHz": [-24.7, -24.2, -22.5], "axis_of_b_in_HSE06": "0.78 -0.63 -0.06"}, {"nucleus": "¹⁷⁷Hf", "count": 1, "place_Å": "-2.20 -0.41 -2.84", "from_the_nearest_atom_with_the_most_spin_Å": 2.1, "neighbours": "7 O at 2.04 to 2.26 Å", "spin_on_each_atom": {"HSE06": -0.007, "DD-PBE0": -0.007, "r²SCAN": -0.008, "PBEsol": -0.006}, "spin_in_its_sphere_in_HSE06": {"s": -0.001, "p": -0.001, "d": -0.009}, "isotropic_a_MHz": {"HSE06": -19.6, "DD-PBE0": -19.0, "r²SCAN": -20.0, "PBEsol": -15.5}, "axial_b_MHz": {"HSE06": -0.83, "DD-PBE0": -0.8, "r²SCAN": -0.76, "PBEsol": -0.52}, "principal_values_in_HSE06_MHz": [-21.2, -19.1, -18.4], "axis_of_b_in_HSE06": "0.79 0.58 0.20"}, {"nucleus": "¹⁷O", "count": 1, "place_Å": "-1.48 -0.93 -0.92", "from_the_nearest_atom_with_the_most_spin_Å": 2.76, "neighbours": "1 Ag at 1.97 Å and 2 Hf at 2.09 to 2.12 Å", "spin_on_each_atom": {"HSE06": 0.021, "DD-PBE0": 0.021, "r²SCAN": 0.025, "PBEsol": 0.028}, "spin_in_its_sphere_in_HSE06": {"s": 0.001, "p": 0.019}, "isotropic_a_MHz": {"HSE06": -6.66, "DD-PBE0": -6.45, "r²SCAN": -7.54, "PBEsol": -5.09}, "core's_part_of_a_in_HSE06_MHz": 3.11, "axial_b_MHz": {"HSE06": -3.9, "DD-PBE0": -3.97, "r²SCAN": -4.43, "PBEsol": -4.71}, "principal_values_in_HSE06_MHz": [-14.4, -2.87, -2.65], "axis_of_b_in_HSE06": "0.60 0.59 -0.53", "quadrupole_coupling_eQVzz/h_MHz": {"HSE06": -7.12, "DD-PBE0": -7.07, "r²SCAN": -6.83, "PBEsol": -6.68}, "η_in_HSE06": 0.41}, {"nucleus": "¹⁷O", "count": 1, "place_Å": "1.96 1.30 -1.76", "from_the_nearest_atom_with_the_most_spin_Å": 2.68, "neighbours": "3 Hf at 2.07 to 2.15 Å", "spin_on_each_atom": {"HSE06": 0.023, "DD-PBE0": 0.024, "r²SCAN": 0.029, "PBEsol": 0.036}, "spin_in_its_sphere_in_HSE06": {"s": 0.001, "p": 0.021}, "isotropic_a_MHz": {"HSE06": -4.17, "DD-PBE0": -3.93, "r²SCAN": -5.02, "PBEsol": -2.47}, "core's_part_of_a_in_HSE06_MHz": 3.43, "axial_b_MHz": {"HSE06": -4.33, "DD-PBE0": -4.44, "r²SCAN": -5.2, "PBEsol": -5.87}, "principal_values_in_HSE06_MHz": [-12.8, 0.3, 0.01], "axis_of_b_in_HSE06": "0.97 0.20 0.10", "quadrupole_coupling_eQVzz/h_MHz": {"HSE06": 1.11, "DD-PBE0": 1.09, "r²SCAN": 1.01, "PBEsol": 0.98}, "η_in_HSE06": 0.52}, {"nucleus": "¹⁷⁷Hf", "count": 1, "place_Å": "-1.74 2.65 -5.41", "from_the_nearest_atom_with_the_most_spin_Å": 3.48, "neighbours": "7 O at 2.04 to 2.25 Å", "spin_on_each_atom": {"HSE06": -0.001, "DD-PBE0": -0.001, "r²SCAN": -0.001, "PBEsol": -0.001}, "spin_in_its_sphere_in_HSE06": {"d": -0.002}, "isotropic_a_MHz": {"HSE06": -5.49, "DD-PBE0": -5.54, "r²SCAN": -6.54, "PBEsol": -6.81}, "axial_b_MHz": {"HSE06": 0.34, "DD-PBE0": 0.36, "r²SCAN": 0.35, "PBEsol": 0.37}, "principal_values_in_HSE06_MHz": [-5.97, -5.7, -4.81], "axis_of_b_in_HSE06": "-0.58 -0.16 0.80"}], "agreement_between_methods": {"about": "Each is against HSE06. The overlap is 1 − Σ|s − s′|/Σ(|s| + |s′|) over all atoms, and is 1 where their spins are the same. The counts and the mean are over the shells above that have a principal value of 5 MHz or more in HSE06, and the mean is of the changes' sizes, in the principal value whose axis lies nearest to that of HSE06's largest. DD-PBE0 has nearly HSE06's share of exact exchange in this host, so their agreement is little test.", "DD-PBE0": {"overlap_of_the_atoms'_spins": 0.99, "shells_with_the_same_sign_of_a": "7 of 7", "same_strongest_shell": true, "mean_change_in_the_largest_principal_value_percent": 1}, "r²SCAN": {"overlap_of_the_atoms'_spins": 0.94, "shells_with_the_same_sign_of_a": "7 of 7", "same_strongest_shell": true, "mean_change_in_the_largest_principal_value_percent": 11}, "PBEsol": {"overlap_of_the_atoms'_spins": 0.85, "shells_with_the_same_sign_of_a": "7 of 7", "same_strongest_shell": true, "mean_change_in_the_largest_principal_value_percent": 14}}, "host_crystal": {"space_group": "P2_1/c", "primitive_cell_Å": ["5.1136 0.0000 -0.0068", "0.0000 5.1816 0.0000", "-0.8647 0.0000 5.2237"], "supercell_matrix": [[-1, 2, -1], [1, 2, 1], [2, -1, -1]], "nearest_image_Å": 12.4}, "run_times": ["a rough start in PBEsol or PBEsol+U, an HSE06 relaxation, and the couplings in HSE06 and then in the three other methods, in VASP (144 atoms): 9,675 s on 16 vCPUs (Intel Xeon)."]}